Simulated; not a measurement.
{"formula": "LuNb6Cl18", "space_group": "R-3", "property": "phonon spectrum", "method": {"name": "harmonic phonons by finite displacements in r²SCAN+rVV10", "program": "The DFT code for the forces and phonopy 4.13 for the interpolation, with our own scripts for the force constants and sums", "known_error": "In our tests of r²SCAN on magnetic insulators, mostly with a U, the highest optical frequency at Γ, without any longitudinal shift, was typically 1% from the measured one and at worst 35% (17 crystals), and the entropy, which lacks the spins' part, up to 22% too low (4)."}, "notes": ["The force constants are from frozen waves at 4 distinct wavevectors, on a superlattice that is at least 18 Å across.", "The band gap in r²SCAN+rVV10 is too small for Born charges, so the LO–TO splitting is left out near Γ, and the top of each band of modes may be too low. So may the highest frequency, and any gap between the bands may be too wide or not be real.", "The sums over the modes are given whether or not the crystal survives to each temperature, and leave out anharmonicity, thermal expansion and the spins' part.", "An instability between the calculated wavevectors could be missed, as could a weak one to a uniform strain.", "The Debye temperature is that of a Debye spectrum with the same mean frequency, and can lie far from the usual one, which rests on the sound waves.", "The dispersion's lines are in the reciprocal axes of the conventional cell, and run from Γ up to the wave that doubles the primitive cell. A point with * is interpolated, which is least sure for the lowest branches, and can make a real mode imaginary. Without the LO–TO splitting, its longitudinal modes may be too low at ζ = 0, and any interpolated point is less sure.", "Wavevectors q are in the reciprocal axes of the conventional cell.", "The remaining notes are on the crystal's structure and ground state.", "r²SCAN+rVV10 can choose the wrong magnetic order, or give one to a crystal that really has none."], "caution": "Some of these results are doubtful; see the notes after them.", "structure": {"cell": {"a": 9.215, "c": 25.175}, "sites": [["Lu", "3a", 0, 0, 0], ["Nb", "18f", 0.0421, 0.202, 0.5479], ["Cl", "18f", 0.0338, 0.2452, 0.9411], ["Cl", "18f", 0.0484, 0.2341, 0.3892], ["Cl", "18f", 0.0533, 0.2462, 0.1674]], "relaxed_in": "r²SCAN+rVV10", "starting_structure": "a calculated one from the Materials Project"}, "values": {"has_imaginary_modes": null, "highest_frequency_cm-1": 379, "optical_frequencies_at_gamma_cm-1": [56, 56, 76, 80, 80, 85, 106, 106, 108, 108, 116, 116, 127, 129, 136, 140, 141, 141, 144, 144, 149, 149, 149, 150, 157, 157, 160, 161, 161, 165, 165, 165, 167, 173, 173, 174, 193, 193, 232, 232, 232, 232, 235, 235, 239, 241, 241, 244, 254, 254, 256, 276, 276, 282, 283, 283, 284, 286, 286, 302, 323, 323, 339, 339, 343, 347, 347, 352, 366, 374, 374, 379], "frequencies_at_zone_boundary_cm-1": {"q = (0, 1/2, 1)": [35, 39, 51, 52, 57, 66, 74, 77, 83, 110, 110, 110, 116, 116, 118, 121, 123, 129, 131, 138, 142, 144, 144, 149, 149, 150, 151, 154, 160, 160, 160, 161, 163, 166, 166, 173, 174, 175, 176, 192, 194, 230, 230, 231, 233, 233, 235, 239, 240, 242, 247, 254, 255, 257, 261, 276, 283, 284, 285, 285, 285, 286, 303, 321, 322, 334, 339, 343, 343, 354, 356, 362, 366, 371, 377], "q = (0, 0, 3/2)": [38, 38, 44, 44, 58, 60, 77, 77, 90, 108, 108, 113, 113, 116, 116, 119, 131, 136, 136, 138, 141, 141, 142, 146, 147, 150, 150, 154, 154, 154, 154, 162, 166, 166, 166, 169, 170, 176, 176, 202, 202, 228, 228, 231, 233, 235, 235, 237, 242, 242, 249, 254, 254, 254, 269, 274, 274, 285, 285, 286, 286, 286, 308, 321, 321, 339, 341, 341, 344, 352, 352, 366, 370, 370, 376], "q = (1/2, 0, 1/2)": [42, 44, 47, 47, 55, 56, 74, 82, 87, 108, 109, 110, 113, 116, 117, 123, 128, 134, 138, 138, 139, 141, 142, 144, 147, 149, 151, 154, 155, 156, 162, 163, 163, 165, 166, 169, 172, 175, 177, 200, 202, 229, 230, 231, 232, 232, 234, 238, 240, 242, 251, 253, 254, 256, 271, 273, 274, 284, 285, 285, 286, 286, 307, 322, 324, 332, 339, 341, 344, 349, 354, 364, 370, 373, 376]}, "dispersion_cm-1": {"(ζ, 0, 0)": {"ζ = 0": [0, 0, 0, 56, 56, 76, 80, 80, 85, 106, 106, 109, 109, 116, 116, 127, 129, 136, 140, 141, 141, 144, 144, 149, 149, 149, 150, 157, 157, 160, 161, 161, 165, 165, 165, 167, 173, 173, 174, 193, 193, 231, 232, 232, 232, 235, 235, 239, 241, 241, 244, 254, 254, 256, 276, 276, 282, 283, 283, 284, 286, 286, 302, 323, 323, 339, 339, 343, 347, 347, 352, 366, 374, 374, 379], "ζ = 3/4*": [32, 40, 47, 50, 52, 63, 74, 80, 87, 108, 110, 112, 112, 115, 118, 121, 127, 135, 137, 138, 140, 141, 144, 146, 148, 151, 152, 154, 155, 157, 160, 161, 163, 165, 168, 169, 174, 174, 176, 195, 202, 227, 230, 231, 233, 234, 235, 239, 240, 242, 248, 254, 254, 256, 267, 274, 279, 283, 285, 285, 286, 286, 306, 322, 322, 334, 340, 342, 346, 350, 353, 362, 371, 374, 375], "ζ = 3/2": [35, 39, 51, 52, 57, 66, 74, 77, 83, 110, 110, 110, 116, 116, 118, 121, 123, 129, 131, 138, 142, 144, 144, 149, 149, 150, 151, 154, 160, 160, 160, 161, 163, 166, 166, 173, 174, 175, 176, 192, 194, 230, 230, 231, 233, 233, 235, 239, 240, 242, 247, 254, 255, 257, 261, 276, 283, 284, 285, 285, 285, 286, 303, 321, 322, 334, 339, 343, 343, 354, 356, 362, 366, 371, 377]}, "(ζ, ζ, 0)": {"ζ = 0": [0, 0, 0, 56, 56, 76, 80, 80, 85, 106, 106, 109, 109, 116, 116, 127, 129, 136, 140, 141, 141, 144, 144, 149, 149, 149, 150, 157, 157, 160, 161, 161, 165, 165, 165, 167, 173, 173, 174, 193, 193, 231, 232, 232, 232, 235, 235, 239, 241, 241, 244, 254, 254, 256, 276, 276, 282, 283, 283, 284, 286, 286, 302, 323, 323, 339, 339, 343, 347, 347, 352, 366, 374, 374, 379], "ζ = 1/3*": [41, 45, 48, 53, 55, 56, 73, 81, 83, 109, 110, 112, 113, 116, 118, 122, 124, 131, 134, 139, 140, 141, 143, 146, 149, 150, 151, 154, 157, 158, 160, 161, 164, 165, 168, 170, 173, 174, 177, 195, 199, 228, 230, 231, 232, 233, 236, 238, 240, 240, 251, 254, 255, 256, 263, 274, 281, 284, 284, 286, 286, 286, 305, 322, 324, 328, 340, 342, 345, 353, 356, 358, 369, 374, 375], "ζ = 1/2": [35, 39, 51, 52, 57, 66, 74, 77, 83, 110, 110, 110, 116, 116, 118, 121, 123, 129, 131, 138, 142, 144, 144, 149, 149, 150, 151, 154, 160, 160, 160, 161, 163, 166, 166, 173, 174, 175, 176, 192, 194, 230, 230, 231, 233, 233, 235, 239, 240, 242, 247, 254, 255, 257, 261, 276, 283, 284, 285, 285, 285, 286, 303, 321, 322, 334, 339, 343, 343, 354, 356, 362, 366, 371, 377]}, "(0, 0, ζ)": {"ζ = 0": [0, 0, 0, 56, 56, 76, 80, 80, 85, 106, 106, 109, 109, 116, 116, 127, 129, 136, 140, 141, 141, 144, 144, 149, 149, 149, 150, 157, 157, 160, 161, 161, 165, 165, 165, 167, 173, 173, 174, 193, 193, 231, 232, 232, 232, 235, 235, 239, 241, 241, 244, 254, 254, 256, 276, 276, 282, 283, 283, 284, 286, 286, 302, 323, 323, 339, 339, 343, 347, 347, 352, 366, 374, 374, 379], "ζ = 3/4*": [23, 23, 36, 53, 53, 69, 79, 79, 89, 107, 107, 110, 110, 116, 116, 123, 133, 135, 140, 140, 141, 142, 142, 148, 149, 149, 149, 155, 155, 158, 158, 161, 166, 166, 166, 167, 173, 175, 175, 197, 197, 230, 230, 232, 232, 235, 235, 239, 242, 242, 245, 254, 254, 256, 274, 275, 275, 284, 284, 286, 286, 286, 305, 322, 322, 340, 340, 343, 346, 349, 349, 366, 372, 372, 378], "ζ = 3/2": [38, 38, 44, 44, 58, 60, 77, 77, 90, 108, 108, 113, 113, 116, 116, 119, 131, 136, 136, 138, 141, 141, 142, 146, 147, 150, 150, 154, 154, 154, 154, 162, 166, 166, 166, 169, 170, 176, 176, 202, 202, 228, 228, 231, 233, 235, 235, 237, 242, 242, 249, 254, 254, 254, 269, 274, 274, 285, 285, 286, 286, 286, 308, 321, 321, 339, 341, 341, 344, 352, 352, 366, 370, 370, 376]}}, "density_of_states": {"bin_width_cm-1": 20, "percent_of_modes": [0, 2, 5, 3, 2, 8, 7, 13, 12, 2, 0, 10, 7, 3, 7, 1, 5, 6, 5]}, "mean_frequency_cm-1": 202, "mean_frequency_by_element_cm-1": {"Lu": 104, "Nb": 209, "Cl": 204}, "debye_temperature_of_the_mean_frequency_K": 387, "widest_gap_cm-1": 25, "branch_groups": [{"branches": 9, "range_cm-1": [0, 90], "kinetic_energy_percent": {"Cl": 51, "Nb": 25, "Lu": 24}}, {"branches": 30, "range_cm-1": [106, 177], "kinetic_energy_percent": {"Cl": 78, "Nb": 20}}, {"branches": 2, "range_cm-1": [192, 202], "kinetic_energy_percent": {"Nb": 53, "Cl": 41}}, {"branches": 21, "range_cm-1": [227, 286], "kinetic_energy_percent": {"Cl": 73, "Nb": 25}}, {"branches": 1, "range_cm-1": [302, 308], "kinetic_energy_percent": {"Cl": 91}}, {"branches": 12, "range_cm-1": [321, 379], "kinetic_energy_percent": {"Cl": 73, "Nb": 27}}], "zero_point_energy_meV_per_atom": 37.5, "vibrational_free_energy_meV_per_atom": {"50 K": 37, "100 K": 34, "200 K": 18, "298 K": -9, "600 K": -132, "1000 K": -354}, "vibrational_entropy_J_per_K_mol_atoms": {"50 K": 2.9, "100 K": 9.4, "200 K": 21.5, "298 K": 30.2, "600 K": 46.7, "1000 K": 59.3}, "isochoric_heat_capacity_J_per_K_mol_atoms": {"50 K": 5.6, "100 K": 13.5, "200 K": 20.6, "298 K": 22.8, "600 K": 24.4, "1000 K": 24.7}, "isochoric_specific_heat_at_298_K_J_per_g_K": 0.415, "mean_on_site_force_constant_N_per_m": {"Lu": 149, "Nb": 288, "Cl": 104}, "rms_displacement_along_one_axis_at_298_K_Å": null, "rms_displacement_along_one_axis_at_0_K_Å": null, "rms_displacement_by_axis_at_298_K_Å": null}, "ground_state": {"method": "r²SCAN+rVV10", "program": "dft", "energy_above_hull_meV_per_atom": 0, "magnetic_order": "ferromagnetic", "kind_of_order_is_decided_in_this_method": false}, "notes_on_the_results": {"notes": ["With so small a gap the electrons are smeared by 0.15 eV, as a metal's are, which can put some of them across it.", "The mode of 35 cm⁻¹ at q = (0, 1/2, 1) is within the calculation's noise of zero, and so might be imaginary.", "The zone's boundary is listed only where a wave doubles the cell. The softest mode there has 44% of its kinetic energy on Cl, 43% on Nb and 13% on Lu, and moves the atoms mostly perpendicular to c.", "A mode at Γ or on the zone's boundary is too soft, beside the calculation's noise, to be sure of its frequency or that it's real, so the displacements are unsettled and may be far off, and the sums at 50 to 200 K are less sure than the rest.", "The forces are those of its calculated ferromagnetic order at 0 K.", "The remaining notes are on the crystal's structure and ground state.", "In r²SCAN+rVV10, a gap as narrow as this crystal's is often half the real one, or less."]}, "run_times": {"this_property": ["r²SCAN+rVV10 single point, 118 runs (spin-polarised): from 29 s (25 atoms, 4×4×4 k-mesh) to 3.0 min (50 atoms, 32 k-points) on 16 vCPUs (AMD EPYC), summing to 3.6 h.", "phonopy, phonon spectrum and thermal properties from given force constants (25 atoms): 3 s on 4 vCPUs (AMD EPYC).", "phonopy, phonon density of states from given force constants (25 atoms): 2 s on 4 vCPUs (AMD EPYC).", "phonopy, phonon dispersion from given force constants (25 atoms): 2 s on 4 vCPUs (AMD EPYC).", "Together these used 58 vCPU-hours."]}}